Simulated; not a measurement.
{"formula": "C21H14INO2S", "space_group": "P-1", "property": "orbital make-up of the electronic states", "method": {"name": "r²SCAN+rVV10, with Löwdin's projections of the states", "program": "our DFT code", "known_error": "In our tests on 61 crystals, our DFT code and VASP agreed within 0.05 eV on a centre and 1 point on a share nine times in ten, but another choice of orbitals often changes a share by 10 to 60% of itself, and typically moves a centre by 0.1 eV, or by 0.3 for an early metal's d and 0.7 for a metal's p."}, "notes": ["Our DFT code projects the states on free atoms' orbitals, made orthogonal by Löwdin's method, and our own script averages over energy, so counts and shares are approximate.", "A shell's centre is the mean energy of the middle 80% of its filled states, over all its element's atoms, and its marks are the means around their 10% and 90% points. Its count includes its share of the bonds, so a formally empty shell has one too.", "Energies are from the valence-band top, and states are counted down to −12 eV. A shell may have gaps between its marks, so its centre is a mean and needn't be a level. Weight in a distant band can pull a mark far out, and the centre too.", "The shares of the highest filled and the lowest empty state are means over any states that are degenerate with them. Those within 0.3 eV can differ, since a flatter band nearby can outweigh that state.", "The rest of the states lies in shells that aren't named, such as most elements' outer s, or in no orbital, as between the atoms.", "These states are calculated without spin–orbit coupling, which would split I 5p."], "caution": "Some of these results are doubtful; see the notes after them.", "values": {"filled_shells": {"C 2p": {"electrons_per_atom": 2.8, "centre_eV": -4.73, "lower_mark_eV": -9.5, "upper_mark_eV": -1.1}, "H 1s": {"electrons_per_atom": 0.7, "centre_eV": -5.73, "lower_mark_eV": -9.7, "upper_mark_eV": -3.0}, "O 2p": {"electrons_per_atom": 4.8, "centre_eV": -3.95, "lower_mark_eV": -7.3, "upper_mark_eV": -2.0}, "N 2p": {"electrons_per_atom": 3.6, "centre_eV": -3.79, "lower_mark_eV": -8.9, "upper_mark_eV": -1.5}, "S 3p": {"electrons_per_atom": 1.6, "centre_eV": -7.62, "lower_mark_eV": -10.7, "upper_mark_eV": -4.5}, "I 5p": {"electrons_per_atom": 4.9, "centre_eV": -1.52, "lower_mark_eV": -4.5, "upper_mark_eV": -0.2}}, "shares_within_0.3_eV_of_the_valence_band_top_percent": {"C 2p": 64, "I 5p": 31, "N 2p": 3, "O 2p": 1, "the rest": 1}, "shares_within_0.3_eV_of_the_conduction_band_bottom_percent": {"C 2p": 64, "N 2p": 17, "I 5p": 7, "O 2p": 5, "S 3p": 2, "the rest": 5}, "shares_of_the_highest_filled_state_percent": {"C 2p": 63, "I 5p": 31, "N 2p": 3, "O 2p": 1, "the rest": 1}, "shares_of_the_lowest_empty_state_percent": {"C 2p": 63, "N 2p": 17, "I 5p": 7, "O 2p": 6, "S 3p": 2, "the rest": 5}}, "structure": {"cell": {"a": 8.131, "b": 9.69, "c": 11.697, "alpha": 86.17, "beta": 83.26, "gamma": 78.6}, "sites": [["C", "2i", 0.0119, 0.0079, 0.213], ["C", "2i", 0.0025, 0.5751, 0.2297], ["C", "2i", 0.0417, 0.1127, 0.13], ["C", "2i", 0.034, 0.7181, 0.3921], ["C", "2i", 0.0752, 0.8339, 0.9476], ["C", "2i", 0.0704, 0.496, 0.1347], ["C", "2i", 0.1212, 0.1987, 0.5981], ["C", "2i", 0.1003, 0.6527, 0.2804], ["C", "2i", 0.1371, 0.0423, 0.7837], ["C", "2i", 0.1415, 0.6735, 0.486], ["C", "2i", 0.1707, 0.7692, 0.5621], ["C", "2i", 0.2092, 0.1406, 0.6983], ["C", "2i", 0.2259, 0.5331, 0.4948], ["C", "2i", 0.2252, 0.8841, 0.9453], ["C", "2i", 0.2349, 0.4967, 0.0867], ["C", "2i", 0.2512, 0.9883, 0.863], ["C", "2i", 0.2657, 0.6536, 0.2314], ["C", "2i", 0.2827, 0.7254, 0.644], ["C", "2i", 0.3353, 0.4891, 0.5781], ["C", "2i", 0.331, 0.578, 0.1342], ["C", "2i", 0.3645, 0.5855, 0.6526], ["H", "2i", -0.0056, 0.4326, 0.0995], ["H", "2i", 0.0495, 0.7528, 1.0119], ["H", "2i", 0.1239, 0.4292, 0.7314], ["H", "2i", 0.1026, 0.9686, 0.274], ["H", "2i", 0.1581, 0.152, 0.1261], ["H", "2i", 0.1096, 0.8788, 0.5544], ["H", "2i", 0.2056, 0.4584, 0.4355], ["H", "2i", 0.2877, 0.4333, 0.0134], ["H", "2i", 0.3169, 0.8433, 1.0053], ["H", "2i", 0.3084, 0.8008, 0.7005], ["H", "2i", 0.3433, 0.7127, 0.2704], ["H", "2i", 0.3996, 0.3801, 0.5838], ["H", "2i", 0.4534, 0.5525, 0.7159], ["H", "2i", 0.4583, 0.582, 0.0964], ["O", "2i", 0.431, 0.1719, 0.9151], ["O", "2i", 0.4216, 0.0269, 0.2022], ["N", "2i", 0.3586, 0.1609, 0.7119], ["S", "2i", 0.4256, 0.0723, 0.8301], ["I", "2i", 0.2627, 0.1371, 0.4407]], "relaxed_in": "r²SCAN+rVV10", "starting_structure": "a measured one from the Crystallography Open Database"}, "ground_state": {"method": "r²SCAN+rVV10", "program": "our DFT code", "energy_above_hull_meV_per_atom": 280, "magnetic_order": "none"}, "notes_on_the_results": {"notes": ["What a shell has below the lowest energy that is counted, as in the 2s bands of N, O and F, is left out, so its count can be short. That limit may run through a band here, so the marks and centres of S 3p may depend on it.", "The remaining notes are on the crystal's structure and ground state.", "Its volume ends 7% smaller than in the measured structure from which it began. The calculation leaves out thermal and zero-point expansion.", "In our tests on crystals of molecules, so narrow a gap in r²SCAN+rVV10 was typically 25 to 40% narrower than HSE06's, which may itself be too narrow."]}, "run_times": {"this_property": ["Our DFT code, r²SCAN+rVV10 single point with density of states (80 atoms, 36 k-points, 210-point k-mesh for the density of states): 3.9 min on 16 vCPUs (AMD EPYC)."]}}